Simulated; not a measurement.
{"property": "core-level binding energies and their shifts (XPS)", "surface": "hydroxylated hexagonal La₂O₃(0001), with 10.0 OH per nm²", "species": "The face's own top atoms, with nothing added.", "structure_from": "r²SCAN+rVV10 in our DFT code relaxed it.", "series": ["Core levels of hydroxylated crystalline oxides, changing the oxide", "Core levels of hexagonal La₂O₃(0001), changing how the surface is ended"], "slab": "The slab was cut from the bulk crystal, with 2 layers of five planes, of which the lowest is held. Water was split on it, at places that were sought with the learned potential PET-MAD and ranked in r²SCAN+rVV10. Its top layer is an oxyhydroxide, with one OH in twelve buried. Its back is bare and relaxed. Here its cell has 60 O, 36 La and 12 H in all, on 1.20 nm². The ending has many forms. This is the lowest that a search found in this cell, and an adsorbate may bring about a lower one. The clean face is metastable, as a rearranged form of a slab of 108 atoms lies about 0.2 eV lower in r²SCAN+rVV10.", "definition": "A binding energy is the energy that takes one electron out of that atom's core shell, with the other electrons relaxed and the nuclei held, as in the main line of an X-ray photoelectron spectrum (XPS). It counts from the clean face's vacuum level, with the substrate's own lines held where they are on the clean face, as spectra are aligned in practice. A measured spectrum counts from the sample's Fermi level, and so lies several eV lower, so it's the distances between the lines here, the substrate's included, that compare with one. A shift is this line less the other, so that a positive one is a higher binding energy. Its initial-state part is the change in the depth of the shell's Kohn–Sham level without a hole, and its final-state part is the rest, which is negative where the hole is better screened. Satellites, multiplets and vibrations are left out.", "method": "Plane-wave PAW DFT in VASP 6.6.1, in r²SCAN, HSE06 and PBEsol, all on that one structure, with a cutoff of 450 eV, real-space projectors, Gaussian smearing of 0.05 eV, the Γ point, and the Coulomb kernel cut off across the vacuum. The PAW files are O, La and H. Each energy is the difference of two self-consistent total energies, with and without the hole (ΔSCF). The hole is spherical and has no spin, and the rest of the core is frozen. The runs have no spin. The electron leaves the slab. Our own classical correction turns the thin slab, with a hole in every cell, into a thick solid with one hole. It treats the hole as a charge in a layered dielectric (after Komsa and Pasquarello, Phys. Rev. Lett. 110, 095505, 2013), whose permittivity is the slab's own answer to a field in r²SCAN. With a hole the bands' fillings are held, with few or no empty bands, so VASP's warnings of too few bands and of their order are expected. The energy is minimised until a step gains under 3 meV, or for at most 16 steps (twice, if those still gain over 30), in PBEsol from the ground state's orbitals, and then in each other functional from the last one's. That aims at the state which grows out of the ground state, though where the hole pulls an empty level down, electrons can drift into it. Charges are Bader's, from critic2, and count the hole's own. They're only a rough guide to a shift, since a hole makes its atom's basin swell, and the border between two atoms of one element moves easily. A bond here is a distance within about 0.4 Å of the sum of two covalent radii.", "scale": "The calculation gives only differences, so each functional is made to match one measured line of each element, which no shift depends on: O 1s at 539.9 eV in H2O gas (as given by Ozaki et al., 2016).", "known_errors": "Our lab check was on OH, water and small molecules on oxides, half of them on TiO₂. r²SCAN missed 14 measured shifts between two lines of one element in one sample by 0.30 eV on average, or 11% of their mean size (HSE06 by 0.31 eV and PBEsol by 0.29 eV), and by 1.1 at most, and had the right sign in 14 of the 14 of 0.2 eV or more. It missed 4 distances between lines of unlike elements by 0.34 eV on average, or 0.16% (HSE06 by 0.26 eV and PBEsol by 0.53 eV), and by 0.5 at most. That met our own marks. It had no case like this one, with such a species on this sort of substrate, so these values' errors may be larger. On the molecules by which we chose the PAW files, r²SCAN's shifts differed on average from those of all-electron PySCF, whose whole core relaxes, by 0.03 eV for O (2%; 8 molecules; 0.05 eV in the final-state part alone). In tests on a few insulators and semiconductors, a line moved by 0.03 eV on average and 0.16 at most with the holes twice as far apart, at the same coverage (21 holes, in PBEsol); by 0.03 eV on average and 0.10 at most with a thicker slab (9 holes, in PBEsol); by 0.01 eV on average and 0.08 at most with a finer k-mesh (15 holes, in PBEsol); by 0.03 eV on average and 0.13 at most with a cutoff of 600 eV and exact projectors (9 holes, in r²SCAN). Between our thin slabs of one compound, the distance of the substrate's own lines from each other varies by up to about 0.4 eV (0.7 in SrTiO₃). A line also depends on its structure: bonds 0.02 Å shorter moved one molecule's Hf 4f by 0.22 eV.", "not_calculated": "La's line, which charge transfer splits in two.", "substrate": {"about": "Its own lines are of a hole on one atom near the clean slab's middle, which is only 6 Å under its outermost atoms, moved by their initial-state shifts to the mean of that element's atoms there.", "doubt": "The energy of the hole in O was slow to settle, so such a line, and the shifts from it, are less sure.", "binding_energy_eV": {"O 1s": {"r²SCAN": 532.08, "HSE06": 532.0, "PBEsol": 532.34}}, "standard_deviation_of_those_atoms'_levels_in_r²SCAN_eV": {"O": 0.11}, "electronic_permittivity_in_the_slab's_middle_in_r²SCAN": 4.2}, "lines": [{"line": "O 1s", "atom": "O1", "which_is": "O bonded to H and 2 La", "atoms_like_it_with_itself": 1, "bond_lengths_ang": {"H": [0.96], "La": [2.48, 2.5]}, "hydrogen_bonds": ["accepted from O, 2.12 Å from the H"], "height_over_the_clean_face's_outermost_heavy_atom_ang": 0.0, "doubt": "Its energy was slow to settle, as La₂O₃'s is without a hole too, and so is a little less sure.", "binding_energy_eV": {"r²SCAN": 534.17, "HSE06": 534.12, "PBEsol": 534.23}, "shifts": [{"from": "the substrate's own line", "eV": {"r²SCAN": 2.09, "HSE06": 2.12, "PBEsol": 1.89}, "initial-state_part_in_r²SCAN_eV": 0.72, "final-state_part_in_r²SCAN_eV": 1.37}], "in_r²SCAN": {"bader_charge_without_and_with_the_hole_e": [-1.32, -0.82], "correction_for_the_hole's_images_already_included_eV": 2.96}}, {"line": "O 1s", "atom": "O2", "which_is": "O bonded to H and 3 La", "atoms_like_it_with_itself": 10, "bond_lengths_ang": {"H": [0.96], "La": [2.46, 2.64, 2.78]}, "height_over_the_clean_face's_outermost_heavy_atom_ang": -0.3, "doubt": "Its energy was slow to settle, as La₂O₃'s is without a hole too, and so is a little less sure.", "binding_energy_eV": {"r²SCAN": 534.66, "HSE06": 534.62, "PBEsol": 534.68}, "shifts": [{"from": "the substrate's own line", "eV": {"r²SCAN": 2.58, "HSE06": 2.62, "PBEsol": 2.35}, "initial-state_part_in_r²SCAN_eV": 1.1, "final-state_part_in_r²SCAN_eV": 1.48}], "in_r²SCAN": {"bader_charge_without_and_with_the_hole_e": [-1.38, -0.83], "range_of_the_like_atoms'_initial-state_shifts_from_this_one_eV": [-0.49, 0.13], "correction_for_the_hole's_images_already_included_eV": 2.93}}, {"line": "O 1s", "atom": "O3", "which_is": "O bonded to 4 La", "atoms_like_it_with_itself": 5, "bond_lengths_ang": {"La": [2.31, 2.32, 2.42, 2.45]}, "height_over_the_clean_face's_outermost_heavy_atom_ang": -2.4, "doubt": "Its energy was slow to settle, as La₂O₃'s is without a hole too, and so is a little less sure.", "binding_energy_eV": {"r²SCAN": 532.16, "HSE06": 532.1, "PBEsol": 532.42}, "shifts": [{"from": "the substrate's own line", "eV": {"r²SCAN": 0.08, "HSE06": 0.1, "PBEsol": 0.08}, "initial-state_part_in_r²SCAN_eV": -0.13, "final-state_part_in_r²SCAN_eV": 0.21}], "in_r²SCAN": {"bader_charge_without_and_with_the_hole_e": [-1.36, -0.84], "range_of_the_like_atoms'_initial-state_shifts_from_this_one_eV": [-0.14, 0.11], "correction_for_the_hole's_images_already_included_eV": 2.75}}, {"line": "O 1s", "atom": "O4", "which_is": "O bonded to 6 La", "atoms_like_it_with_itself": 2, "bond_lengths_ang": {"La": [2.44, 2.49, 2.75, 2.79, 2.86, 2.93]}, "height_over_the_clean_face's_outermost_heavy_atom_ang": -3.2, "doubt": "Its energy was slow to settle, as La₂O₃'s is without a hole too, and so is a little less sure.", "binding_energy_eV": {"r²SCAN": 531.82, "HSE06": 531.74, "PBEsol": 532.09}, "shifts": [{"from": "the substrate's own line", "eV": {"r²SCAN": -0.26, "HSE06": -0.27, "PBEsol": -0.25}, "initial-state_part_in_r²SCAN_eV": -0.17, "final-state_part_in_r²SCAN_eV": -0.09}], "in_r²SCAN": {"bader_charge_without_and_with_the_hole_e": [-1.4, -0.86], "range_of_the_like_atoms'_initial-state_shifts_from_this_one_eV": [0.0, 0.16], "correction_for_the_hole's_images_already_included_eV": 2.7}}, {"line": "O 1s", "atom": "O5", "which_is": "O bonded to 5 La", "atoms_like_it_with_itself": 4, "bond_lengths_ang": {"La": [2.38, 2.4, 2.41, 2.96, 3.06]}, "height_over_the_clean_face's_outermost_heavy_atom_ang": -3.2, "doubt": "Its energy was slow to settle, as La₂O₃'s is without a hole too, and so is a little less sure.", "binding_energy_eV": {"r²SCAN": 531.9, "HSE06": 531.81, "PBEsol": 532.16}, "shifts": [{"from": "the substrate's own line", "eV": {"r²SCAN": -0.18, "HSE06": -0.2, "PBEsol": -0.18}, "initial-state_part_in_r²SCAN_eV": -0.18, "final-state_part_in_r²SCAN_eV": 0.0}], "in_r²SCAN": {"bader_charge_without_and_with_the_hole_e": [-1.37, -0.84], "range_of_the_like_atoms'_initial-state_shifts_from_this_one_eV": [-0.1, 0.15], "correction_for_the_hole's_images_already_included_eV": 2.7}}], "agreement_of_the_functionals": {"shifts_whose_sign_they_agree_on": 4, "shifts_whose_sign_they_disagree_on": 0, "other_shifts_within_0.1_eV_of_zero_in_one_or_more": 1, "their_mean_span": "0.11 eV, or 11% of the shifts' mean size"}, "structure": {"about": "In Å, with z along the outward normal. The atoms with lines are numbered, and the slab's nearest atoms follow.", "cell_ang": [[11.786, 0.0, 0.0], [-5.893, 10.207, 0.0], [0.0, 0.0, 23.0]], "atoms": ["O1 0.00 0.00 0.00", "O2 -6.76 -3.06 -0.33", "O3 -0.54 -3.80 -2.43", "O4 -2.92 -2.51 -3.25", "O5 -8.18 -6.48 -3.23", "H -6.77 -2.94 0.62", "H -0.75 0.42 0.43", "H -9.72 0.11 0.44", "La 1.12 -5.03 -1.40", "La -0.87 -1.64 -1.64", "La -6.76 -7.44 -4.88", "La -6.98 -5.09 -1.70", "La -8.74 -8.38 -1.86", "La -0.94 -4.02 -4.81", "La -4.77 -1.83 -1.82", "La -2.60 -4.92 -1.74", "La -2.84 -0.58 -4.81", "La 1.13 1.33 -1.80", "H 1.09 -2.30 0.55", "La -8.55 -1.66 -1.67", "La -4.78 -3.87 -4.82", "O -8.98 0.26 -0.17", "H -6.83 -0.26 0.05", "O 2.87 -3.86 -2.42", "O -1.49 -6.39 -3.22", "O -4.82 -4.46 -2.33", "O -10.77 -7.29 -2.23", "H -6.65 -7.42 0.10", "O -6.32 -0.21 -0.77"]}, "run_times": ["the ground state of a slab in VASP, in PBEsol and then r²SCAN and then HSE06, with its answer to a field (108 atoms): 7,860 s on 16 vCPUs (AMD EPYC).", "a core hole of a slab in VASP, in PBEsol and then r²SCAN and then HSE06, 6 runs (108 atoms): 1,646 to 2,786 s each on 16 vCPUs (AMD EPYC)."]}